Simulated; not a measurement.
{"formula": "Y3ZnC", "space_group": "Pm-3m", "property": "Bader charges", "method": {"name": "r²SCAN, with Bader's analysis of the density", "program": "our DFT code", "known_error": "In our tests on over 100 crystals, our DFT code's and VASP's mean charges of an element differed by 0.01 e in the median, and by about 0.3 e at most, in perchlorates, where our DFT code's match a calculation with all the electrons."}, "notes": ["A Bader charge is not an oxidation state: in a salt it's usually smaller, and in an alloy it also counts how the atoms share the space.", "Our own script averages the atoms' charges, and gives any maximum of the density on a bond between two like atoms of a non-metal or metalloid to those atoms.", "Electrons between the atoms, as in an electride, count as an atom's unless the density has a maximum there.", "The remaining notes are on the crystal's structure and ground state.", "r²SCAN can give a metal moments that are too large, or that the real one lacks, and can choose the wrong order."], "structure": {"cell": {"a": 4.884}, "sites": [["Y", "3c", 0, 0.5, 0.5], ["Zn", "1a", 0, 0, 0], ["C", "1b", 0.5, 0.5, 0.5]], "relaxed_in": "r²SCAN", "starting_structure": "a calculated one from the Alexandria database"}, "values": {"mean_charges_e": {"Y": 1.53, "Zn": -2.15, "C": -2.43}, "mean_basin_volumes_Å3": {"Y": 18.4, "Zn": 41.5, "C": 19.9}}, "ground_state": {"method": "r²SCAN", "program": "our DFT code", "energy_above_hull_meV_per_atom": 59, "magnetic_order": "ferromagnetic"}, "run_times": {"this_property": ["Our DFT code, r²SCAN single point with Bader charges (5 atoms, 686 k-points, spin-polarised): 11 s on 4 vCPUs (AMD EPYC)."]}}